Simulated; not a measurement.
{"formula": "CsK2PuBr6", "space_group": "P2_1/c", "property": "magnetic ordering temperature, exchange couplings and magnons", "method": {"name": "r²SCAN+U (U = 1 eV on Pu) fit to collinear orders' energies, with a classical Monte Carlo", "program": "The DFT code and UppASD 6.0.2", "known_error": "Our tests had too few crystals with such spins to give its error."}, "notes": ["These values belong to the calculated collinear order, which may well not be the real one, and another order would have others.", "The couplings are from the energies of collinear orders, with the relaxed crystal held. 13 runs were made, in cells of up to 40 atoms. The k-meshes have 6 to 12 points.", "The remaining notes are on the crystal's structure and ground state.", "With spin–orbit coupling a gap in r²SCAN+U is usually too narrow, so it needn't be nearer the real one than the gap without.", "r²SCAN+U can choose the wrong magnetic order, or give one to a crystal that really has none."], "caution": "Some of these results are doubtful; see the notes after them.", "structure": {"cell": {"a": 7.956, "b": 8.62, "c": 14.049, "beta": 122.59}, "sites": [["Cs", "2a", 0, 0, 0], ["K", "4e", 0.2938, 0.0924, 0.7574], ["Pu", "2d", 0.5, 0, 0.5], ["Br", "4e", 0.1273, 0.0685, 0.2867], ["Br", "4e", 0.2955, 0.6654, 0.0847], ["Br", "4e", 0.4411, 0.2129, 0.0839]], "relaxed_in": "r²SCAN+U (U = 1 eV on Pu)", "starting_structure": "a calculated one from the Alexandria database"}, "values": {"curie_temperature_K": null}, "ground_state": {"method": "r²SCAN+U", "program": "dft", "energy_above_hull_meV_per_atom": 37, "magnetic_order": "ferromagnetic", "kind_of_order_is_decided_in_this_method": false}, "notes_on_the_results": {"notes": ["The fit is too poor for any of the figures below to be given as a value. Such a misfit comes from couplings of more than two spins, from orbitals that are filled differently in different orders, or from longer couplings than could be fitted.", "They are fitted to E = −Σ J e·e over pairs of unit vectors, so a positive J favours parallel spins. There are 4 couplings, out to 8.6 Å, which take in those of longer bonds. Of the couplings, 2 are too small to tell from none, and taken as none. The fit misses the energies by 0.00 meV per spin, where those energies span 0.02 meV per spin. The spins are Pu 5.0 μB, by the orders' net moments. Spin–orbit coupling is left out, and the functional describes the f moments of Pu badly, so what follows may be far from the truth.", "No coupling reaches 0.01 meV, so its spins are as good as free, and there are no values.", "The remaining notes are on the crystal's structure and ground state.", "The ground state's moments on plutonium are the spins alone, without the orbital moments that spin–orbit coupling brings. The real moments on plutonium, and their order, may be quite different, or they may vanish.", "The magnetic order is undecided, since the lowest states are too close to rank with confidence. The spins lie 8.0 Å or more apart and hardly couple, so they would be paramagnetic at all but the lowest temperatures."]}, "run_times": {"this_property": ["r²SCAN+U single point, 12 runs (spin-polarised): from 60 s (40 atoms, 9 k-points) to 2.7 min (40 atoms, 8 k-points) on 16 vCPUs (Intel Xeon), summing to 24 min.", "r²SCAN+U single point (20 atoms, 12 k-points, spin-polarised): 2.4 min on 4 vCPUs (Intel Xeon).", "Together these used 6.5 vCPU-hours."]}}